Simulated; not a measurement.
{"formula": "Sr11Ru10O33", "space_group": "P-1", "property": "Mössbauer parameters", "of": {"nucleus": "99Ru"}, "method": {"name": "r²SCAN", "program": "dft", "known_error": "In our tests its isomer shifts missed 11 measured ones by 0.06 mm/s on average, of a range of 1.9."}, "notes": ["The parameters are for atoms at rest. Velocities are for the γ ray of 89.4 keV. The coupling is eQVzz, for the excited level's tabulated quadrupole moment Q of +231 mb (Stone, IAEA, INDC(NDS)-0833, 2021). A site's number counts its element's sites in the structure's order.", "The hyperfine field rests on the calculated magnetic order, leaves out its orbital and dipolar parts, which can be as large, and isn't given as a value. In our tests on two oxides, with parallel spins, it was 0.9 and 2.9 times the measured one.", "The isomer shift is against Ru metal, from the density at the nucleus by a straight line that is fitted to the measured shifts of 11 sites. Four of those are complex ions, which we calculated in salts of our own choice. We haven't compared this nucleus's calculated couplings with measured ones.", "The gradients are those of the magnetic state, whose order, uneven filling of the orbitals or slight distortion can give a site a gradient or an asymmetry that the structure's symmetry forbids.", "The gradient at Ru depends on how its open d shell is filled, which spin–orbit coupling, left out here, can change. In our tests on four salts of Fe with nearly degenerate d orbitals, the splittings were mostly 1.6 to 3 times too large.", "Where the asymmetry is near 1, the signs and Vzz's axis say little.", "The remaining notes are on the crystal's structure and ground state.", "r²SCAN can choose the wrong magnetic order, or give one to a crystal that really has none."], "caution": "The crystal's structure or ground state is in some doubt; see the notes after the results.", "structure": {"cell": {"a": 8.827, "b": 8.795, "c": 9.647, "alpha": 100.49, "beta": 90.21, "gamma": 113.8}, "sites": [["Sr", "1a", 0, 0, 0], ["Sr", "2i", 0.111, 0.746, 0.4557], ["Sr", "2i", 0.1875, 0.4594, 0.9074], ["Sr", "2i", 0.2883, 0.1766, 0.3775], ["Sr", "2i", 0.3679, 0.9083, 0.8022], ["Sr", "2i", 0.46, 0.6596, 0.2793], ["Ru", "2i", 0.0496, 0.3651, 0.2276], ["Ru", "2i", 0.1359, 0.0894, 0.6868], ["Ru", "2i", 0.2306, 0.8206, 0.1342], ["Ru", "2i", 0.3124, 0.5405, 0.5892], ["Ru", "2i", 0.4055, 0.2711, 0.0471], ["O", "1b", 0, 0, 0.5], ["O", "1e", 0.5, 0.5, 0], ["O", "1h", 0.5, 0.5, 0.5], ["O", "2i", 0.058, 0.8703, 0.7465], ["O", "2i", 0.0563, 0.8713, 0.2254], ["O", "2i", 0.0675, 0.6931, 0.9602], ["O", "2i", 0.1387, 0.5892, 0.6896], ["O", "2i", 0.1587, 0.6062, 0.2122], ["O", "2i", 0.1601, 0.4163, 0.4219], ["O", "2i", 0.2324, 0.3181, 0.6492], ["O", "2i", 0.2314, 0.3189, 0.1463], ["O", "2i", 0.264, 0.1942, 0.8688], ["O", "2i", 0.3071, 0.0472, 0.6016], ["O", "2i", 0.3063, 0.0305, 0.0621], ["O", "2i", 0.3682, 0.9273, 0.2998], ["O", "2i", 0.3882, 0.7442, 0.531], ["O", "2i", 0.4065, 0.7621, 0.0434], ["O", "2i", 0.4613, 0.659, 0.7689]], "relaxed_in": "r²SCAN", "starting_structure": "a calculated one from the Materials Project"}, "values": {"sites": {"Ru1": {"isomer_shift_mm_per_s": -0.27, "quadrupole_coupling_mm_per_s": -0.13, "Vzz_1e21_V_per_m2": -1.72, "asymmetry": 0.87, "Vzz_axis": "at 85° to its shortest bond (to O)", "contact_hyperfine_field_T": null}, "Ru2": {"isomer_shift_mm_per_s": -0.13, "quadrupole_coupling_mm_per_s": 0.33, "Vzz_1e21_V_per_m2": 4.23, "asymmetry": 0.69, "Vzz_axis": "towards a neighbouring O", "contact_hyperfine_field_T": null}, "Ru3": {"isomer_shift_mm_per_s": -0.14, "quadrupole_coupling_mm_per_s": -0.25, "Vzz_1e21_V_per_m2": -3.17, "asymmetry": 0.42, "Vzz_axis": "towards a neighbouring O", "contact_hyperfine_field_T": null}, "Ru4": {"isomer_shift_mm_per_s": -0.1, "quadrupole_coupling_mm_per_s": -0.44, "Vzz_1e21_V_per_m2": -5.73, "asymmetry": 0.67, "Vzz_axis": "towards a neighbouring O", "contact_hyperfine_field_T": null}, "Ru5": {"isomer_shift_mm_per_s": -0.28, "quadrupole_coupling_mm_per_s": -0.17, "Vzz_1e21_V_per_m2": -2.25, "asymmetry": 0.67, "Vzz_axis": "towards a neighbouring O", "contact_hyperfine_field_T": null}}, "mean_isomer_shift_mm_per_s": -0.18}, "ground_state": {"method": "r²SCAN", "program": "dft", "energy_above_hull_meV_per_atom": 18, "magnetic_order": "antiferromagnetic"}, "notes_on_the_results": {"notes": ["At Ru1 the calculation gives a contact hyperfine field of size 34.1 T.", "At Ru2 the calculation gives a contact hyperfine field of size 38.5 T.", "At Ru3 the calculation gives a contact hyperfine field of size 39.2 T.", "At Ru4 the calculation gives a contact hyperfine field of size 42.3 T.", "At Ru5 the calculation gives a contact hyperfine field of size 32.5 T.", "By Löwdin's projections, Ru2's d orbitals hold 6.14 electrons, and dxy + dx²−y² − (dxz + dyz)/2 − dz² is +0.02, with z along the axis of Vzz; Ru3's d orbitals hold 6.14 electrons, and dxy + dx²−y² − (dxz + dyz)/2 − dz² is +0.03, with z along the axis of Vzz; Ru4's d orbitals hold 6.09 electrons, and dxy + dx²−y² − (dxz + dyz)/2 − dz² is +0.06, with z along the axis of Vzz. These counts move charge from anions to cations, so they compare only between sites with like neighbours, and to about 0.03 electron. A positive imbalance makes Vzz more positive, but uneven p orbitals, which aren't counted, often outweigh it.", "The remaining notes are on the crystal's structure and ground state.", "Without a U, the gap in r²SCAN of a compound with moments on an open d shell can be several times too narrow.", "The ground state leaves out spin–orbit coupling, which is strong on Ru, and can change or remove the moments, and with them the order and any gap."]}, "run_times": {"this_property": ["r²SCAN single point with electric field gradients (108 atoms, 96 k-points, spin-polarised): 20 min on 32 vCPUs (AMD EPYC).", "r²SCAN single point (108 atoms, 96 k-points, spin-polarised): 27 min on 32 vCPUs (AMD EPYC).", "Together these used 26 vCPU-hours."]}}